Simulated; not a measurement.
{"formula": "Pb4(BO3)2(SO4)", "space_group": "P2_1/c", "property": "the gap and the moments in HISS, a hybrid with two range separations", "method": {"name": "a middle-range hybrid, starting from the crystal as relaxed in r²SCAN", "program": "dft", "run_in": "HISS", "in_general": "HISS has exact exchange only at middle range (Lucero et al., 2012). Spin–orbit coupling and zero-point motion are left out. Allowing for those, in our tests it usually beat HSE06 in main-group semiconductors above 1.5 eV (tetrahedral ones mostly within 0.3), copper and silver halides, and wide-gap ionic crystals, though there it stays too narrow. Narrower gaps were too wide, and transition-metal oxides' by up to 3 eV. The DFT code gives the levels and the moments, and our own scripts find the band edges among them.", "caveats": ["Spin–orbit coupling, which is left out, may narrow this gap. In our tests on 186 insulators with lead, pooled over methods from PBE and r²SCAN to hybrids and G₀W₀, it took 0.3 eV off the gap in the median, and up to 1.4.", "The authors of HISS fitted its three parameters partly to the band gaps of a small set of solids, and this crystal may have been among them."]}, "notes": ["The DFT code calculated the crystal as relaxed in r²SCAN, with no atom moved, in HISS, which has exact exchange only at middle range, on PBE: at most 36%, where two electrons are 0.8 Å apart, and none where they meet or are far apart."], "values": {"band_gap_by_HISS_in_eV": 4.71, "excess_of_the_least_direct_gap_over_the_band_gap_by_HISS_in_eV": 0.21}, "structure": {"cell": {"a": 6.983, "b": 15.913, "c": 9.572, "beta": 109.64}, "sites": [["Pb", "4e", 0.0023, 0.1816, 0.4241], ["Pb", "4e", 0.138, 0.062, 0.7944], ["Pb", "4e", 0.35, 0.0682, 0.2014], ["Pb", "4e", 0.4535, 0.6718, 0.9118], ["B", "4e", 0.2044, 0.2447, 0.2267], ["B", "4e", 0.267, 0.5025, 1.0003], ["S", "4e", 0.289, 0.6326, 0.5109], ["O", "4e", 0.0594, 0.2015, 0.7439], ["O", "4e", 0.0925, 0.5961, 0.5051], ["O", "4e", 0.1819, 0.5095, 0.8475], ["O", "4e", 0.2316, 0.0676, 0.5736], ["O", "4e", 0.257, 0.2445, 0.1014], ["O", "4e", 0.2835, 0.1828, 0.3337], ["O", "4e", 0.2983, 0.7236, 0.5514], ["O", "4e", 0.3173, 0.624, 0.3649], ["O", "4e", 0.3904, 0.5667, 0.0764], ["O", "4e", 0.4569, 0.5898, 0.6287]], "relaxed_in": "r²SCAN", "starting_structure": "a measured one from the Crystallography Open Database"}, "notes_on_the_results": {"notes": ["Band gap (HISS): 4.71 eV, indirect, from the zone-boundary point k = (0, 0.5, 0.5) to Γ. The least direct gap is 4.92 eV, at Γ. Spin–orbit coupling, which is left out, may narrow this gap. In our tests on 186 insulators with lead, pooled over methods from PBE and r²SCAN to hybrids and G₀W₀, it took 0.3 eV off the gap in the median, and up to 1.4. r²SCAN's own gap is 3.49 eV, and its least direct gap is 3.62 eV. Here k is in the reciprocal axes of the conventional cell."]}, "run_times": {"this_calculation": ["HISS single point with band energies (68 atoms, 6 k-points, bands at 6 k-points): 6.5 min on 32 vCPUs (AMD EPYC)."]}}